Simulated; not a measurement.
{"formula": "Y2MnSi2", "space_group": "C2/m", "property": "altermagnetism and spin splitting", "method": {"name": "r²SCAN", "program": "dft", "known_error": "Its classing of a given order agreed with a second analysis for all 137 antiferromagnets in our tests, so it is as sure as the calculated order and structure."}, "notes": ["In the calculated order, spins are opposed in all of the Mn–Mn pairs at 3.21 Å and in none at 4.21 Å. The real crystal's pattern can be another.", "The remaining notes are on the crystal's structure and ground state.", "r²SCAN can give a metal moments that are too large, or that the real one lacks, and can choose the wrong order."], "structure": {"cell": {"a": 10.788, "b": 4.211, "c": 10.064, "beta": 117.93}, "sites": [["Y", "4i", 0.005, 0, 0.1777], ["Y", "4i", 0.1871, 0, 0.6068], ["Mn", "4i", 0.274, 0, 0.1305], ["Si", "4i", 0.3633, 0, 0.9367], ["Si", "4i", 0.4892, 0, 0.6154]], "relaxed_in": "r²SCAN", "starting_structure": "a calculated one, made by putting other elements into a structure from the Materials Project or the Crystallography Open Database and relaxing it with the learned potential PET-OMat"}, "values": {"is_altermagnet": false, "largest_spin_moment_within_a_sphere_μB": 3.47}, "ground_state": {"method": "r²SCAN", "program": "dft", "energy_above_hull_meV_per_atom": 0, "magnetic_order": "antiferromagnetic"}, "notes_on_the_results": {"notes": ["It isn't an altermagnet, since an inversion takes one spin's atoms to the other's, which makes the two spins' bands the same at every k-point. None of the orders that were searched is one."]}}